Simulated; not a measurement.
{"guest": "Sn", "face": "TiSi(210)", "about": "Sn in place of Si, from the face inwards. That bears on whether it gathers at the face of a growing film of TiSi, or is buried in it. The face was cut from the crystal with a = 6.52, b = 3.63, c = 4.99 Å, with Si and Ti outermost.", "method": "Plane-wave PAW DFT in VASP 6.6.1, with its usual datasets at 450 eV. rev-vdW-DF2 made the structures, from the proposals of the learned potential PET-MAD. RPBE, BEEF-vdW and r²SCAN+rVV10 are single points on those, with all lengths scaled to each one's own lattice. The face is an ideal one, in a small cell with no other defect, and energies are electronic unless they say otherwise. The slab is Ti40Si40, 10.6 Å thick with its lowest 24 atoms held, in a cell of 0.97 nm² by 24 Å. Its k-mesh is 2×2 shifted for structures and 3×4 shifted for energies, which are extrapolated from a Gaussian smearing of 0.2 eV, and have a dipole correction. The slab's runs have no spin, and each state was tested for a magnet from one start in rev-vdW-DF2. Against rev-vdW-DF2's, lengths are +1.0% in RPBE, +0.1% in BEEF-vdW, -0.2% in r²SCAN+rVV10. The guest is counted from solid α-Sn, and the atom that it replaces from solid Si, which needn't be in equilibrium with this compound.", "search": "One Si atom was replaced in each of 4 of its planes. At each site, PET-MAD relaxed 32 starts up to 1.5 Å off the site, and DFT the lowest one or two that stayed within 2.4 Å of it and left the other atoms on theirs. Any structure in which whole planes of the film had slid was set aside, even if lower, since these values are for the unfaulted film. The guest may be lower between the atoms, on top of the face, or where a neighbour has filled the site, none of which is sought here, and nor is any barrier.", "known_errors": ["Our check against measurements, mostly quoted ones, had only lone atoms in pure metals, with no halogen and only two on a lattice site. It added the interstitials' zero-point energies. For the deepest H's energy against the enthalpy of solution in the bulk, in 14 cases (H), rev-vdW-DF2 was off by a mean 0.11 eV (24% of their mean size), and by 21% in the changes between them, which met our mark. The first figure is 42% in RPBE, 52% in BEEF-vdW and 23% in r²SCAN+rVV10. For the face's state against the deepest, beside the enthalpy of segregation, in 15 cases (C, S, Si and H), rev-vdW-DF2 was off by a mean 0.29 eV (23% of their mean size), and by 56% in the changes between them, which missed our mark. The first figure is 25% in RPBE, 25% in BEEF-vdW and 30% in r²SCAN+rVV10. Those on a lattice site were off by 0.70 eV (50%) and 0.75 eV (79%), against measurements that we had marked beforehand as weak.", "In random samples, the differences between a case's states and tops moved by a mean 0.01 eV (1% of their mean size) and at most 0.10 eV, in 174 cases, with two more k-points each way in rev-vdW-DF2. Lone atoms' formation energies then moved by a mean 0.01 eV (1% of their mean size) and at most 0.14 eV, in 171 cases. The Bader charges' grid wasn't tested.", "Our DFT code, a second code with its own datasets, differed on the energies between states and tops by a mean 0.02 eV (1% of their mean size) and at most 0.14 eV, in 122 cases, and in r²SCAN+rVV10 by a mean 0.02 eV (1% of their mean size) and at most 0.15 eV, in 122 cases. It didn't repeat the formation energies.", "On lattice sites, a larger slab moved those differences in rev-vdW-DF2 by a mean 0.11 eV (13% of their mean size) and at most 0.53 eV, in 18 cases, and the formation energies by a mean 0.09 eV (5% of their mean size) and at most 0.59 eV, in 20 cases.", "Between the atoms, a larger slab moved those differences in rev-vdW-DF2 by a mean 0.08 eV (4% of their mean size) and at most 0.37 eV, in 9 cases, and the formation energies by a mean 0.05 eV (4% of their mean size) and at most 0.20 eV, in 9 cases.", "With three times the starts, on the same potential, 1 of 119 states and 1 of 15 tops were new or over 0.05 eV lower."], "sites": [{"site_under_the_outermost_atoms_Å": 0.0, "the_guest_lies": "in the site", "formation_energy_eV": {"rev-vdW-DF2": 0.2, "RPBE": 0.3, "BEEF-vdW": 0.27, "r²SCAN+rVV10": 0.22, "range": "0.10 eV, 40% of their mean size", "signs": "agree"}, "energy_over_that_at_5.0_Å_eV": {"rev-vdW-DF2": -1.69, "RPBE": -1.74, "BEEF-vdW": -1.88, "r²SCAN+rVV10": -1.77, "range": "0.19 eV, 11% of their mean size", "signs": "agree"}, "in_rev-vdW-DF2": {"move_off_the_site_Å": 0.45, "height_over_the_clean_face's_outermost_atoms_Å": 0.45, "nearest_neighbours_Å": {"Si": [2.62], "Ti": [2.73, 2.81, 2.84, 3.01, 3.09]}, "bader_charge_e": -0.78, "largest_move_of_a_film_atom_Å": 0.11, "it_and_its_neighbours_Å": "Sn 0.00 0.00 0.45; Si 0.95 2.14 -0.72; Ti -2.39 -1.01 -0.41; Ti 0.65 -2.40 -0.85; Ti 2.70 0.13 -0.42; Ti -1.65 2.16 -0.85; Ti 0.09 0.20 -2.63"}}, {"site_under_the_outermost_atoms_Å": 0.7, "the_guest_lies": "in the site", "formation_energy_eV": {"rev-vdW-DF2": 0.87, "RPBE": 0.99, "BEEF-vdW": 1.05, "r²SCAN+rVV10": 0.97, "range": "0.18 eV, 19% of their mean size", "signs": "agree"}, "energy_over_that_at_5.0_Å_eV": {"rev-vdW-DF2": -1.02, "RPBE": -1.06, "BEEF-vdW": -1.1, "r²SCAN+rVV10": -1.03, "range": "0.08 eV, 8% of their mean size", "signs": "agree"}, "in_rev-vdW-DF2": {"move_off_the_site_Å": 0.65, "height_over_the_clean_face's_outermost_atoms_Å": -0.03, "nearest_neighbours_Å": {"Si": [2.53, 2.99], "Ti": [2.62, 2.72, 2.75, 2.79]}, "bader_charge_e": -0.7, "largest_move_of_a_film_atom_Å": 0.17, "it_and_its_neighbours_Å": "Sn 0.00 0.00 -0.03; Si -2.47 0.54 0.03; Ti 1.66 -1.99 -0.40; Ti 2.26 1.27 -0.84; Ti -0.75 2.62 -0.42; Ti -1.65 -2.11 -0.80; Si 0.13 1.62 -2.53"}}, {"site_under_the_outermost_atoms_Å": 3.4, "the_guest_lies": "in the site", "formation_energy_eV": {"rev-vdW-DF2": 2.0, "RPBE": 2.15, "BEEF-vdW": 2.26, "r²SCAN+rVV10": 2.11, "range": "0.26 eV, 12% of their mean size", "signs": "agree"}, "energy_over_that_at_5.0_Å_eV": {"rev-vdW-DF2": 0.11, "RPBE": 0.11, "BEEF-vdW": 0.12, "r²SCAN+rVV10": 0.12, "range": "0.01 eV, 9% of their mean size", "signs": "agree"}, "in_rev-vdW-DF2": {"move_off_the_site_Å": 0.15, "height_over_the_clean_face's_outermost_atoms_Å": -3.26, "nearest_neighbours_Å": {"Si": [2.55, 2.58], "Ti": [2.62, 2.66, 2.66, 2.67, 2.7, 2.87, 2.93]}, "bader_charge_e": -0.89, "largest_move_of_a_film_atom_Å": 0.23, "it_and_its_neighbours_Å": "Sn 0.00 0.00 -3.26; Si -0.93 -2.26 -2.50; Si 1.59 -1.06 -5.00; Ti -0.61 2.45 -2.56; Ti -0.05 -0.29 -0.62; Ti -0.15 1.06 -5.70; Ti 2.49 0.96 -3.13; Ti -2.68 -0.21 -3.09; Ti 1.71 -2.21 -2.63; Ti -0.78 -2.12 -5.13"}}, {"site_under_the_outermost_atoms_Å": 5.0, "the_guest_lies": "in the site", "formation_energy_eV": {"rev-vdW-DF2": 1.89, "RPBE": 2.04, "BEEF-vdW": 2.15, "r²SCAN+rVV10": 1.99, "range": "0.26 eV, 13% of their mean size", "signs": "agree"}, "in_rev-vdW-DF2": {"move_off_the_site_Å": 0.13, "height_over_the_clean_face's_outermost_atoms_Å": -4.95, "nearest_neighbours_Å": {"Si": [2.56, 2.57], "Ti": [2.62, 2.67, 2.68, 2.7, 2.7, 2.87, 2.9]}, "bader_charge_e": -0.85, "largest_move_of_a_film_atom_Å": 0.2, "it_and_its_neighbours_Å": "Sn 0.00 0.00 -4.95; Si -0.08 -1.92 -3.25; Si 2.36 -0.63 -5.74; Ti -1.66 1.90 -5.66; Ti 1.73 2.03 -5.14; Ti -2.27 -1.42 -5.11; Ti 0.25 -0.15 -7.63; Ti -0.81 0.73 -2.48; Ti 0.76 -2.69 -5.60; Ti 2.15 -0.59 -3.09"}}], "doubts": ["Some of these results are doubtful; see the notes after them."], "notes_on_the_results": {"doubts": ["The state at 0.0 Å may be a magnet, as its test with spin gave no usable energy."]}, "run_times": ["rev-vdW-DF2 single points on a crystal at several volumes in VASP, 3 runs (2 to 8 atoms): 395 to 549 s each on 16 vCPUs (AMD EPYC, Intel Xeon).", "RPBE single points on a crystal at several volumes in VASP, 3 runs (2 to 8 atoms): 23 to 211 s each on 16 vCPUs (AMD EPYC, Intel Xeon).", "BEEF-vdW single points on a crystal at several volumes in VASP, 3 runs (2 to 8 atoms): 395 to 566 s each on 16 vCPUs (AMD EPYC, Intel Xeon).", "r²SCAN+rVV10 single points on a crystal at several volumes in VASP, 3 runs (2 to 8 atoms): 303 to 863 s each on 16 vCPUs (AMD EPYC).", "a search with the learned potential PET-MAD, 5 runs (80 atoms): 37 to 97 s each on 16 vCPUs (AMD EPYC, Intel Xeon).", "rev-vdW-DF2 relaxation of a slab in VASP, with the learned potential PET-MAD choosing the steps, 6 runs (80 atoms): 752 to 2,426 s each on 16 vCPUs (AMD EPYC, Intel Xeon).", "rev-vdW-DF2 single point on a slab in VASP, with Bader's charges by critic2, 5 runs (80 atoms): 4,116 to 5,562 s each on 16 vCPUs (AMD EPYC, Intel Xeon).", "RPBE, BEEF-vdW and r²SCAN+rVV10 single points on a slab in VASP, 5 runs (80 atoms): 6,242 to 14,386 s each on 16 vCPUs (AMD EPYC, Intel Xeon).", "rev-vdW-DF2 test for spin in VASP, 5 runs (80 atoms): 1,394 to 11,165 s each on 16 vCPUs (AMD EPYC, Intel Xeon)."]}